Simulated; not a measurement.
{"film": "amorphous InGaZnO₄ of low density (5.53 g/cm³)", "defect": "one added H", "method": "Plane-wave PAW DFT in VASP 6.6.1, with the potentials In_d, Ga_d_GW, Zn, O and H, at 450 eV, in a periodic amorphous cell of about 72 metal atoms, made self-consistent at the one k-point (¼, ¼, ¼). Each run begins with a rough one in PBEsol, which in a charged cell gives a BRMIX warning, as it starts from neutral atoms. Every run is a single point at a structure that r²SCAN relaxed in our DFT code, in a cell that a learned potential had quenched. A defect's structure is a minimum from a search about one site. It needn't be the lowest there, nor its charge the stable one. The cell has one defect for about 100 O, and a uniform background cancels any charge. Its O are matched to the perfect film's by the least movement, which also names any vacant site, and a distance from the defect is from the nearest of that site and its H. r²SCAN and LAK are meta-GGAs, and HSE06 is a screened hybrid. A shift is a core electron's binding energy, as XPS sees it, less its element's mean in the perfect cell. An initial-state shift has no hole, and is that of the depth of r²SCAN's 1s level, for the metals too. A shift with the hole comes from the cost in total energy of taking an electron from one atom's O 1s, In 3d, Ga 2p or Zn 2p shell and out of the cell, while the valence electrons relax, without spin, and the atoms and the other core electrons are held. That cost less the 1s level's depth is set against its mean over eight O, or two atoms of that metal, drawn at random from the perfect cell, and the difference is added to the initial-state shift. A defect's cell is aligned with the perfect one on the levels of the half of the atoms that lie furthest from the defect. The atoms described are any hydroxyl's O, the nearest metal to any H on metal and, where electrons are trapped, the nearby metal or pair of metals whose spheres gain most s electrons in r²SCAN. Beside an H, those must also match the metals that hold the electrons in our DFT code. If that leaves no O or no metal, the most changed one is added, which is that within 4 Å whose 1s level the defect moves most, up or down. In, Ga and Zn count as bonded to O within 2.65, 2.35 and 2.5 Å, and to H within 2.45, 2.2 and 2.25, and H to O within 1.3.", "film's_making": "The film is modelled by 8 cubic, periodic and stoichiometric cells of 168 atoms, with no surface and no hydrogen of their own. A learned potential cooled each from a melt, at 10 K/ps from 1,900 to 700 K, in a swollen box that it then released, which left it less dense, with wider voids. r²SCAN relaxed the cells to zero pressure, though a cube keeps a shear stress of about 1 GPa, and aged them: it put a vacancy (neutral, and +2) or a proton at each O, or a hydride beside each metal atom, relaxed, undid that and relaxed again, and kept any form that was over 0.04 eV lower with no O–O or metal–metal bond. A wider search can still find lower ones. A sputtered or ALD film isn't made so, and its structure may differ.", "known_errors": "An initial-state shift can have the wrong sign beside a defect: in our first 450 or so defects, r²SCAN's hole added 0.4 to 1.0 eV at a hydroxyl, and took 0.3 to 1.0 eV from a metal with trapped electrons, 0.2 ± 0.1 from a hydride's metal and 0.1 ± 0.2 from an O beside a vacancy. Beside a charged defect that was alone, with no free carriers, the shifts would be roughly 0.2 eV higher for each positive charge and lower for each negative one, which can be 100% of them, and that isn't added. The few drawn atoms leave the zero of the shifts with a hole unsure by about 0.04 eV, or 8% of a shift of 0.5 eV. In five defects' cells, a cutoff of 600 eV or four k-points moved r²SCAN's shifts by at most 0.01 eV, or 2% of their mean size. Between gases, such shifts were within about 5% of those of PySCF with all electrons, though each metal had only two or three gases. No larger cell was tried, and no second code has repeated a film.", "lab_check": "Against hydroxyls' measured O 1s shifts in eight crystalline hydroxides and oxyhydroxides, r²SCAN's were 14% (0.16 eV) off on average, mostly too small, which passes our bar of 25%. LAK's and HSE06's were 12% off. In amorphous InGaZnO₄, ZnGa₂O₄ and ZnAl₂O₄, seven separations of O 1s from a metal's line, less the same in that metal's own oxide, were 92% (0.23 eV) off in r²SCAN, which misses that bar, though the sources themselves scatter by 0.1 to 0.3 eV. The shifts of metal–metal bonds in GaSe and InSe had the right sign and were 33% too small, but are too few for a test. No shift at a vacancy or a hydride was checked.", "series": "XPS shifts: added H atoms in amorphous InGaZnO₄ of low density (5.53 g/cm³)", "cell": {"name": "cell 1, site 110", "atoms_with_no_defect": "In24 Ga24 Zn24 O96", "side_Å": 13.11, "film's_density_g/cm³": 5.53}, "charge": "−1", "hydrogen_is": "a hydroxyl", "atoms_within_4_Å_of_the_defect_or_described_below,_by_their_numbers_in_this_cell,_xyz_in_Å": "H 168: 0.00 0.00 0.00; O 88: -0.14 0.76 0.58; Zn 56: -0.38 2.24 -0.78; Zn 66: 1.20 0.38 2.16; Zn 70: -2.08 0.84 1.26; O 78: 0.43 -0.99 -2.40; O 165: 2.38 -0.97 1.46; O 133: -1.29 1.43 -2.27; O 73: 0.64 -2.90 0.29; O 110: -3.09 0.49 -0.26; In 21: -1.33 -2.86 0.84; O 150: 3.22 0.82 -0.61; Ga 41: -0.24 0.41 -3.36; In 10: 2.57 -1.05 -2.00; O 131: -0.13 -2.21 2.65; O 161: 1.32 3.06 -1.19; Ga 46: -2.91 0.61 -2.04; Ga 32: 1.68 -2.61 1.85; O 113: -2.18 -0.02 3.03; O 101: 2.34 1.88 2.29; In 4: 2.65 2.74 0.46; O 126: 0.20 0.53 3.82; O 160: -3.14 -1.95 1.22; O 116: -1.63 -3.37 -1.29", "about_this_form": ["In r²SCAN this form's highest filled level lies over the conduction edge or within 0.3 eV of it, so in a larger cell the band may take its electrons.", "Its H is bonded as at charge +1, and metals nearby trap the two further electrons. Except in Ga-rich films with no In, such forms nearly always lie over their site's form at +1 in HSE06, even with the Fermi level at the conduction edge.", "The film doesn't go back once this defect is undone, so its changes include a lasting rearrangement."], "atoms": [{"line": "O 1s of atom 88", "is": "a hydroxyl's O", "neighbours_(and_how_many_O_each_metal_has)": "Zn at 2.02 Å (4 O), Zn at 2.06 Å (4 O), Zn at 2.10 Å (4 O); H at 0.972 Å", "from_the_defect_Å": 0.97, "in_the_perfect_film": "Zn at 2.00 Å (4 O), Zn at 2.02 Å (4 O), Zn at 2.04 Å (4 O), In at 2.14 Å (5 O)", "moved_from_there_Å": 0.14, "initial-state_shift_in_r²SCAN_eV": 1.57, "of_which_the_change_from_the_perfect_film_eV": 0.8, "shift_with_the_hole_eV": {"r²SCAN": 2.42, "LAK": 2.55, "HSE06": 2.47}}, {"line": "In 3d of atom 10", "is": "a metal with a share of the trapped electrons", "neighbours": "O at 2.18, 2.28 and 2.42 Å; nearest metal Ga at 3.05 Å", "from_the_defect_Å": 3.42, "in_the_perfect_film": "O at 2.05, 2.14, 2.18, 2.19 and 2.22 Å; nearest metal Ga at 2.98 Å", "moved_from_there_Å": 2.01, "s_electrons_gained_in_r²SCAN": 0.34, "initial-state_shift_in_r²SCAN_eV": 0.31, "of_which_the_change_from_the_perfect_film_eV": -0.57, "shift_with_the_hole_eV": {"r²SCAN": -0.45, "LAK": -0.41, "HSE06": -0.55}}], "other_atoms_within_4_Å": {"columns": "the atom (and its neighbours), its distance from the defect in Å, its initial-state shift in r²SCAN, and the change in that from the perfect film, in eV", "rows": ["Zn 56 (4 O) 2.40 0.43 0.03", "Zn 66 (4 O) 2.50 -0.23 -0.30", "Zn 70 (4 O) 2.57 0.40 0.11", "O 78 (In2Ga) 2.63 0.36 -0.44", "O 165 (Ga2Zn, was InGa2Zn) 2.96 -0.25 -1.00", "O 133 (Ga2Zn) 2.98 0.40 -0.01", "O 73 (InGaZn, was In2GaZn) 2.99 -0.57 -0.99", "O 110 (GaZn2) 3.14 -0.28 0.02", "In 21 (5 O) 3.26 -0.20 -0.37", "O 150 (In2GaZn) 3.38 -0.12 -0.58", "Ga 41 (4 O) 3.39 0.17 -0.08", "O 131 (InGa2) 3.45 -0.06 -0.35", "O 161 (In3Zn) 3.54 0.06 0.03", "Ga 46 (4 O) 3.61 0.04 0.03", "Ga 32 (5 O) 3.61 -0.22 -0.67", "O 113 (InGa2Zn) 3.73 0.42 0.03", "O 101 (InGaZn) 3.78 -0.67 -0.25", "In 4 (5 O) 3.84 -0.52 -0.18", "O 126 (InGaZn2) 3.86 0.26 -0.01", "O 160 (InGaZn) 3.89 -0.08 -0.04", "O 116 (In2Zn2) 3.95 0.12 -0.07"]}, "initial-state_shifts_in_r²SCAN_of_the_cell's_95_O_other_than_a_hydroxyl's": {"mean_change_from_the_perfect_film_of_the_13_within_4_Å_eV": -0.28, "greatest_eV": {"here": 1.18, "at_the_same_sites_in_the_perfect_film": 1.17}, "number_over_+0.8_eV": {"here": 1, "at_the_same_sites_in_the_perfect_film": 2}}, "rough_addition_to_the_shifts_beside_the_defect_if_it_were_alone,_with_no_background_or_free_carriers,_as_a_point_charge_in_the_film's_calculated_static_permittivity_eV": -0.24, "mean_seconds_for_one_hole_on_16_vCPUs,_with_the_last_two_starting_from_r²SCAN's_orbitals": {"the start in PBEsol": 204, "r²SCAN": 338, "LAK": 372, "HSE06": 2088}, "run_times": ["r²SCAN ground state, with core levels and field gradients, in VASP, 2 runs (168 to 169 atoms): 984 to 1,008 s each on 16 vCPUs (AMD EPYC).", "single points with a core hole in r²SCAN, then LAK, then HSE06, in VASP, 2 runs (169 atoms): 2,487 to 3,519 s each on 16 vCPUs (Intel Xeon).", "LAK ground state, with core levels and field gradients, in VASP (169 atoms): 834 s on 16 vCPUs (AMD EPYC).", "HSE06 ground state, with core levels and field gradients, in VASP (169 atoms): 4,615 s on 16 vCPUs (AMD EPYC)."]}